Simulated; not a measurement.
{"film": "amorphous In–Ga oxide (In:Ga = 1:2)", "defect": "one added H", "series": "Added H atoms in amorphous In–Ga oxide (In:Ga = 1:2), from site to site", "method": "Plane-wave PAW DFT in our DFT code, at the one k-point (¼, ¼, ¼) and at the film's own fixed lattice. r²SCAN found the structures, with the middle of a smooth cutoff at 330 eV in the searches and then at 540 eV. HSE06, DD-PBE0 and HISS are single points at those structures, at 510 eV. DD-PBE0 has 1/ε∞ = 0.284 of exact exchange, by the film's calculated ε∞, and HISS is a double range-separated hybrid. An even number of electrons was relaxed without spin, and then tested for a lower magnetic state in r²SCAN, but in the hybrids only at saddles with a narrow gap. \"HSE06, relaxed\" is no single point, but has each structure converged again in HSE06. At each charge DFT relaxed starting structures about the site, and for a full shell that stayed there a learned potential proposed more. The lowest form at the site was taken, which needn't be the lowest in the cell. Where hops were searched, it then settled, step by step, into any lower minimum that it reaches with its electrons kept, either over less than 0.2 eV or, if that minimum is no hop away, by a way no higher than its lowest hop. Values are for the settled form unless they say otherwise. H was searched throughout one sphere, of radius 3.5 Å about an O, so its forms lie at different places. At +1 it's a hydroxyl. At −1 it was searched as H⁻ on metal, and separately as a hydroxyl beside two electrons that metals trap within 4.2 Å of the H, and a level takes the lower of those in each method unless it says otherwise. That second search mostly began by drawing two metals together as the O between them made way. It had no learned potential, hops or settling, so how fast its form arises is unknown, and charge 0 wasn't started from it. A hop moves an O or H by over 1.5 Å to another site, or changes what an H is bonded to. It keeps any trapped electrons at every minimum and saddle on its way, and in r²SCAN has a barrier back of at least 0.15 eV. Its barrier is r²SCAN's highest saddle over the start, with no zero-point energy or correction for images. Where it has several, those within 0.1 eV of that one were tested too, and some lower ones, as where its prefactor is large. Its rate adds the waiting time over any of them that lengthens the wait by a quarter or more in some method. An untested one may still be the slowest. A rate is along that one way, and counts no time in any minimum but the start. A hop's end may fall further. A single hop may be undone, so these aren't the activation energies of diffusion. Climbing-image nudged elastic bands (NEBs) ran towards the likeliest neighbouring minima. A saddle was sought at each hump, and any that converged was relaxed down both sides, until saddles, or NEBs with no hump, joined the two ends, or a few rounds had run. The lowest hops found are given, with each sort of end in turn. Rates are from harmonic transition-state theory with quantum modes and no thermal expansion, times Skodje and Truhlar's tunnelling factor for a parabolic barrier. A prefactor is one saddle's rate divided by exp(−barrier/kT), so it includes the zero-point energy, which the barrier leaves out. Every method's rate has r²SCAN's prefactor, in which any other mode within 15 cm⁻¹ of zero counts as 15. The modes are the whole cell's, at the lower cutoff. Structures and charges are r²SCAN's. In, Ga and Zn count as bonded to O within 2.65, 2.35 and 2.5 Å, and to H within 2.45, 2.2 and 2.25. A bond to O is broken or made if it passes that by 0.15 Å on both sides. Coordinates are in Å from the O, the vacant site, the H or the middle of two H.", "film's_making": "The film is modelled by 8 cubic, periodic and stoichiometric cells of 180 atoms, with no surface and no hydrogen of their own. A learned potential cooled each from a melt, at 10 K/ps from 1,900 to 700 K, at no pressure. r²SCAN relaxed the cells to zero pressure, though a cube keeps a shear stress of about 1 GPa, and aged them: it put a vacancy (neutral, and +2) or a proton at each O, or a hydride beside each metal atom, relaxed, undid that and relaxed again, and kept any form that was over 0.04 eV lower with no O–O or metal–metal bond. A wider search can still find lower ones. A sputtered or ALD film isn't made so, and its structure may differ.", "known_errors": "At 34 sites r²SCAN's search was repeated with twice the effort and another seed. Of their 50 lowest barriers, 37 stayed within 0.05 eV. The rest moved by a median of 24%, and three several-fold, mostly as the defect began in another form. At the full cutoff and with opposite finite differences, 12 hops' r²SCAN prefactors moved by 0.08 of a decade (root mean square; 20%), but the harmonic approximation itself wasn't tested. Converged again in cells eight times as large, in r²SCAN at the lower cutoff, 61 barriers moved by 0.10 eV (root mean square; 12% of their mean), and most where the defect rearranges the film widely. Nine more had saddles whose filled level lay over r²SCAN's conduction edge or within 0.3 eV of it, and at least four of those ionised. Even with their electrons kept at the defect, the nine fell by 25% on average (17% in HSE06 at those structures), and two by over 75%. At the same structures, 31 r²SCAN barriers differed in VASP by 0.05 eV (root mean square; 6%). Against the RPA at the same structures, 36 barriers of defects with H were on average 12% lower in r²SCAN, and 7 to 8% in HSE06 and DD-PBE0, while HISS's scattered by 12%. For 24 of bare vacancies, the root mean square difference was 5% in HSE06 and DD-PBE0, 10% in r²SCAN and 14% in HISS. ", "lab_check": "We found no measurement of single hops in a film, or of H⁻'s, so only H⁺'s long-range diffusion was tested. For H⁺ in crystalline In₂O₃, HSE06's diffusivity at 450 °C was 6 times the measured one, within our bar of 30 times, but its activation energy was 44% (0.21 eV) too high, which misses our bar of 25%. In amorphous InGaZnO₄, HSE06's diffusivity (a geometric mean of eight cells) was off from four measured ones by a factor of 12 (from the logarithms' root mean square), within the bar of 30, being about 12 times too low at 100 °C and 19 times too high at 400. Its activation energy was 54% (0.44 eV) over the slope through those four, which misses the bar of 25%, and the other methods' were 46 to 68% over. The search was widened after the first comparison, in which HSE06 had a factor of 14 and 61%. The four are from one study, by way of a later paper's figure, of films rich in H whose ratio we took to be 1:1:1, and don't lie on one line: deuterium's slope up to 200 °C is 0.89 eV, and H's from 300 °C is 1.29. In crystalline ZnO, where we set no bar as measured slopes disagree, HSE06's diffusivity at 300 °C was about 85 times two measured ones, which traps may lower. Models of films' anneals and transistors' drift that were built on like calculations have missed their tests against measurements.", "cell": {"atoms": "In24 Ga48 O108", "side_Å": 13.11, "film's_density_g/cm³": 5.82}, "site": "cell 7, site 131, an O that was chosen at random, apart from its cell's others", "charges": [{"charge": "+1", "start": {"hydrogen_is": "a hydroxyl", "hydrogen": [{"nearest_O_Å": 0.995, "next_O_Å": 1.69, "between_those_O_Å": 2.66, "nearest_O's_metals": "Ga at 1.97 Å (4 O), In at 2.21 Å (6 O), In at 2.42 Å (6 O)", "Bader_charge_e": 0.61}]}, "search": "16 relaxations at neighbouring places, 24 NEBs and 32 saddles", "hops": [{"hop": "the proton moves to another O", "saddles_on_the_way": 2, "H_moves_Å": [4.07], "film's_change": {"furthest_move": "O by 0.67 Å", "move_over_0.5_Å": "1 O", "bonds_made": "1 Ga–O"}, "saddle": {"its_unstable_mode_moves_most": "H", "hydrogen": [{"nearest_O_Å": 1.198, "next_O_Å": 1.29, "between_those_O_Å": 2.43, "nearest_O's_metals": "Ga at 1.90 Å (4 O), In at 2.28 Å (6 O), In at 2.31 Å (6 O)", "Bader_charge_e": 0.6}], "atoms_within_3.5_Å_of_the_moving_H_xyz": "H 0.00 0.00 0.00; O -0.95 0.73 0.05; O 0.99 -0.66 0.49; In 0.17 0.60 2.06; Ga -0.75 2.54 -0.49; Ga -1.29 -1.36 -2.01; O 0.42 -2.13 -1.85; O 0.98 2.36 1.29; Ga 2.84 -0.36 0.34; In 1.23 0.96 -2.43; O -0.57 0.15 -2.87; O -2.26 -1.82 -0.46; O 2.85 0.65 -1.22; In -3.15 0.26 -0.34; O -1.33 -0.59 2.87; In 1.05 -3.07 -0.11; O 0.67 2.84 -1.63", "imaginary_wavenumber_cm⁻¹": 1099}, "end": {"hydrogen_is": "a hydroxyl", "hydrogen": [{"nearest_O_Å": 1.014, "next_O_Å": 1.57, "between_those_O_Å": 2.56, "nearest_O's_metals": "Ga at 1.93 Å (4 O), In at 2.27 Å (6 O), In at 2.31 Å (5 O)", "Bader_charge_e": 0.6}]}, "end_over_the_start_eV": {"r²SCAN": 0.43, "HSE06": 0.38, "DD-PBE0": 0.37, "HISS": 0.31, "HSE06, relaxed": 0.38}, "barrier_eV": {"r²SCAN": 0.85, "HSE06": 0.88, "DD-PBE0": 0.9, "HISS": 0.95, "HSE06, relaxed": 0.89}, "barrier's_range_across_methods": {"eV": 0.1, "percent_of_their_mean": 11}, "zero-point_change_eV": -0.14, "rates": {"100 °C": {"prefactor_THz": 2600.0, "log10_of_the_rate_per_second": {"r²SCAN": 3.9, "HSE06": 3.5, "DD-PBE0": 3.3, "HISS": 2.6, "HSE06, relaxed": 3.4}, "range_in_decades": 1.4, "H's_rate_over_D's": 5.8}, "250 °C": {"prefactor_THz": 590.0, "log10_of_the_rate_per_second": {"r²SCAN": 6.6, "HSE06": 6.3, "DD-PBE0": 6.1, "HISS": 5.6, "HSE06, relaxed": 6.2}, "range_in_decades": 1.0, "H's_rate_over_D's": 3.2}, "400 °C": {"prefactor_THz": 300.0, "log10_of_the_rate_per_second": {"r²SCAN": 8.1, "HSE06": 7.9, "DD-PBE0": 7.7, "HISS": 7.4, "HSE06, relaxed": 7.8}, "range_in_decades": 0.8, "H's_rate_over_D's": 2.4}}}, {"hop": "the proton moves to another O", "saddles_on_the_way": 1, "H_moves_Å": [2.43], "film's_change": {"furthest_move": "Ga by 0.51 Å", "move_over_0.5_Å": "1 Ga", "bonds_broken": "1 Ga–O"}, "saddle": {"its_unstable_mode_moves_most": "H", "hydrogen": [{"nearest_O_Å": 1.175, "next_O_Å": 1.32, "between_those_O_Å": 2.46, "nearest_O's_metals": "Ga at 2.01 Å (6 O), Ga at 2.11 Å (5 O), In at 2.42 Å (6 O), In at 2.48 Å (6 O)", "Bader_charge_e": 0.6}], "atoms_within_3.5_Å_of_the_moving_H_xyz": "H 0.00 0.00 0.00; O -0.21 0.41 1.08; O -0.13 -0.22 -1.30; In -1.60 1.25 -0.79; O 1.23 -2.08 0.44; Ga 1.53 0.17 -2.04; In 1.66 -0.81 2.01; Ga -1.88 -0.56 1.92; O 2.26 1.37 -0.88; O -2.82 -0.03 0.31; Ga -0.47 -2.76 0.79; O -0.40 -1.72 2.40; Ga -0.64 2.04 2.18; O -1.54 -2.60 -0.70; Ga 1.23 2.92 -0.60; O -0.50 2.95 -1.30; O 0.85 3.04 1.26; O 2.26 -1.53 -2.14; O -2.01 2.66 0.97", "imaginary_wavenumber_cm⁻¹": 964}, "end": {"hydrogen_is": "a hydroxyl", "hydrogen": [{"nearest_O_Å": 0.977, "next_O_Å": 1.93, "between_those_O_Å": 2.85, "nearest_O's_metals": "Ga at 2.00 Å (6 O), In at 2.28 Å (5 O), In at 2.43 Å (6 O)", "Bader_charge_e": 0.59}]}, "end_over_the_start_eV": {"r²SCAN": 0.23, "HSE06": 0.21, "DD-PBE0": 0.19, "HISS": 0.11, "HSE06, relaxed": 0.21}, "barrier_eV": {"r²SCAN": 0.97, "HSE06": 1.0, "DD-PBE0": 1.02, "HISS": 1.04, "HSE06, relaxed": 0.98}, "barrier's_range_across_methods": {"eV": 0.08, "percent_of_their_mean": 8}, "zero-point_change_eV": -0.14, "rates": {"100 °C": {"prefactor_THz": 3300.0, "log10_of_the_rate_per_second": {"r²SCAN": 2.5, "HSE06": 2.0, "DD-PBE0": 1.8, "HISS": 1.4, "HSE06, relaxed": 2.3}, "range_in_decades": 1.1, "H's_rate_over_D's": 5.1}, "250 °C": {"prefactor_THz": 860.0, "log10_of_the_rate_per_second": {"r²SCAN": 5.6, "HSE06": 5.3, "DD-PBE0": 5.1, "HISS": 4.9, "HSE06, relaxed": 5.5}, "range_in_decades": 0.8, "H's_rate_over_D's": 3.0}, "400 °C": {"prefactor_THz": 450.0, "log10_of_the_rate_per_second": {"r²SCAN": 7.4, "HSE06": 7.2, "DD-PBE0": 7.0, "HISS": 6.8, "HSE06, relaxed": 7.3}, "range_in_decades": 0.6, "H's_rate_over_D's": 2.3}}}, {"hop": "the proton moves to another O", "saddles_on_the_way": 2, "H_moves_Å": [6.16], "film's_change": {"furthest_move": "In by 0.71 Å", "move_over_0.5_Å": "1 In", "bonds_broken": "1 In–O", "bonds_made": "1 In–O and 1 Ga–O"}, "saddle": {"its_unstable_mode_moves_most": "H", "hydrogen": [{"nearest_O_Å": 1.165, "next_O_Å": 1.29, "between_those_O_Å": 2.43, "nearest_O's_metals": "Ga at 1.96 Å (5 O), In at 2.11 Å (6 O), In at 2.30 Å (6 O), In at 2.64 Å (6 O)", "Bader_charge_e": 0.6}], "atoms_within_3.5_Å_of_the_moving_H_xyz": "H 0.00 0.00 0.00; O -0.45 0.96 0.48; O 0.40 -1.19 -0.27; In -1.79 -1.31 0.34; Ga 0.24 0.60 2.28; In 0.97 2.22 -0.46; Ga 1.69 -1.59 1.03; O -0.89 -0.95 2.18; O 1.97 0.75 -1.57; O 1.85 1.66 1.57; In 1.54 -1.24 -2.25; O -3.01 0.37 0.18; O -1.62 -0.05 -2.68; O 1.63 -0.64 2.66; O -0.47 2.63 -2.08; In -2.14 2.45 0.92; O 3.31 -0.80 0.66", "imaginary_wavenumber_cm⁻¹": 657}, "end": {"hydrogen_is": "a hydroxyl", "hydrogen": [{"nearest_O_Å": 0.976, "next_O_Å": 2.05, "between_those_O_Å": 2.93, "nearest_O's_metals": "Ga at 1.92 Å (4 O), In at 2.13 Å (6 O)", "Bader_charge_e": 0.62}]}, "end_over_the_start_eV": {"r²SCAN": -0.38, "HSE06": -0.38, "DD-PBE0": -0.38, "HISS": -0.42, "HSE06, relaxed": -0.37}, "barrier_eV": {"r²SCAN": 1.05, "HSE06": 1.08, "DD-PBE0": 1.1, "HISS": 1.15, "HSE06, relaxed": 1.1}, "barrier's_range_across_methods": {"eV": 0.1, "percent_of_their_mean": 9}, "zero-point_change_eV": -0.13, "rates": {"100 °C": {"prefactor_THz": 820.0, "log10_of_the_rate_per_second": {"r²SCAN": 0.7, "HSE06": 0.3, "DD-PBE0": 0.1, "HISS": -0.6, "HSE06, relaxed": 0.1}, "range_in_decades": 1.3, "H's_rate_over_D's": 3.8}, "250 °C": {"prefactor_THz": 280.0, "log10_of_the_rate_per_second": {"r²SCAN": 4.3, "HSE06": 4.1, "DD-PBE0": 3.9, "HISS": 3.4, "HSE06, relaxed": 3.9}, "range_in_decades": 0.9, "H's_rate_over_D's": 2.6}, "400 °C": {"prefactor_THz": 160.0, "log10_of_the_rate_per_second": {"r²SCAN": 6.4, "HSE06": 6.1, "DD-PBE0": 6.0, "HISS": 5.6, "HSE06, relaxed": 6.0}, "range_in_decades": 0.7, "H's_rate_over_D's": 2.1}}}]}, {"charge": "−1", "start": {"hydrogen_is": "H on metal", "hydrogen": [{"nearest_O_Å": 2.329, "its_metals": "Ga at 1.74 Å (4 O), In at 1.95 Å (5 O), In at 2.45 Å (5 O)", "Bader_charge_e": -0.49}]}, "search": "22 relaxations at neighbouring places, 11 NEBs and 17 saddles", "ionising": "It can give electrons to the conduction band, as it becomes a hydroxyl. In r²SCAN the lowest such way found has its top 1.34 eV over the start. That is only an upper bound, and has no rate, since the band lies well over its true edge at this k-point. That way is lower than any hop that was found at this charge, so in r²SCAN it would probably ionise first.", "hops": [{"hop": "from H on metal to a hydroxyl", "saddles_on_the_way": 1, "H_moves_Å": [3.14], "film's_change": {"furthest_move": "O by 0.70 Å", "move_over_0.5_Å": "1 O", "bonds_broken": "1 In–O"}, "saddle": {"its_unstable_mode_moves_most": "H", "hydrogen": [{"nearest_O_Å": 1.379, "next_O_Å": 2.56, "between_those_O_Å": 3.09, "nearest_O's_metals": "Ga at 1.81 Å (4 O), Ga at 1.94 Å (4 O)", "its_metals": "In at 1.78 Å (4 O), Ga at 1.78 Å (4 O)", "Bader_charge_e": -0.08}], "atoms_within_3.5_Å_of_the_moving_H_xyz": "H 0.00 0.00 0.00; O -0.79 0.65 0.93; In 0.37 -1.12 -1.34; Ga 0.87 -0.16 1.55; Ga -0.51 2.23 0.10; O -1.85 -0.87 -1.54; O 0.03 -1.73 2.09; O 1.05 1.00 -2.44; O 1.30 2.69 -0.25; O 0.28 -3.06 -0.43; O -1.43 2.40 -1.49; O 2.65 -0.73 1.57; O 1.01 1.00 2.94; Ga -3.22 -1.06 -0.25; Ga 2.30 2.06 -1.63", "imaginary_wavenumber_cm⁻¹": 1060}, "end": {"hydrogen_is": "a hydroxyl", "hydrogen": [{"nearest_O_Å": 0.985, "next_O_Å": 1.71, "between_those_O_Å": 2.69, "nearest_O's_metals": "Ga at 1.84 Å (4 O), Ga at 2.17 Å (4 O)", "Bader_charge_e": 0.6}], "trapped_electrons": {"of_the_highest_filled_level": "In with 4 O has 20% (and gains 0.64 e), Ga with 4 O has 18% (and gains 0.50 e)", "closest_of_those_metals": "In–Ga at 2.58 Å, against 3.27 in the perfect film"}}, "end_over_the_start_eV": {"r²SCAN": 0.25, "HSE06": 0.16, "DD-PBE0": 0.19, "HISS": 0.29, "HSE06, relaxed": 0.15}, "barrier_eV": {"r²SCAN": 1.94, "HSE06": 1.97, "DD-PBE0": 2.04, "HISS": 2.25, "HSE06, relaxed": 1.96}, "barrier's_range_across_methods": {"eV": 0.3, "percent_of_their_mean": 15}, "zero-point_change_eV": -0.08, "rates": {"100 °C": {"prefactor_THz": 2200.0, "log10_of_the_rate_per_second": {"r²SCAN": -10.9, "HSE06": -11.3, "DD-PBE0": -12.2, "HISS": -15.0, "HSE06, relaxed": -11.2}, "range_in_decades": 4.1, "H's_rate_over_D's": 2.5}, "250 °C": {"prefactor_THz": 1000.0, "log10_of_the_rate_per_second": {"r²SCAN": -3.7, "HSE06": -4.0, "DD-PBE0": -4.6, "HISS": -6.6, "HSE06, relaxed": -3.9}, "range_in_decades": 2.9, "H's_rate_over_D's": 1.8}, "400 °C": {"prefactor_THz": 780.0, "log10_of_the_rate_per_second": {"r²SCAN": 0.4, "HSE06": 0.1, "DD-PBE0": -0.4, "HISS": -1.9, "HSE06, relaxed": 0.2}, "range_in_decades": 2.3, "H's_rate_over_D's": 1.6}}}]}], "note_on_the_runs": "A run of rough relaxations has up to four, with the time of all and the steps of the longest.", "run_times": ["rough r²SCAN relaxations of a search, in our DFT code, 10 runs (181 atoms): 496 to 3,364 s each on 4 vCPUs (Intel Xeon).", "rough r²SCAN bands, with their saddles and descents, in our DFT code, 35 runs (181 atoms): 579 to 8,240 s each on 4 vCPUs (AMD EPYC, Intel Xeon).", "r²SCAN saddle search and single point, in our DFT code, 5 runs (181 atoms): 211 to 1,510 s each on 8 vCPUs (AMD EPYC, Intel Xeon).", "single points in HSE06, DD-PBE0, HISS, with the search for lower states, in our DFT code, 8 runs (181 atoms): 41 to 68 s each on one H100.", "HSE06 saddle search and single point, in our DFT code, 4 runs (181 atoms): 31 to 42 s each on one H100.", "r²SCAN relaxation and single point, in our DFT code, 4 runs (181 atoms): 198 to 381 s each on 8 vCPUs (AMD EPYC, Intel Xeon).", "HSE06 relaxation and single point, in our DFT code, 4 runs (181 atoms): 28 to 41 s each on one H100.", "the whole cell's rough r²SCAN force constants, by finite differences, in our DFT code, 7 runs (181 atoms): 205 to 254 s each on one H100.", "single points in r²SCAN, HSE06, DD-PBE0, HISS, with the search for lower states, in our DFT code, 2 runs (181 atoms): 44 s each on one H100."]}